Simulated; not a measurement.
{"formula": "La4BiSb2Te", "space_group": "P2/m", "property": "Bader charges", "method": {"name": "r²SCAN+rVV10, with Bader's analysis of the density", "program": "our DFT code", "known_error": "In our tests on over 100 crystals, our DFT code's and VASP's mean charges of an element differed by 0.01 e in the median, and by about 0.3 e at most, in perchlorates, where our DFT code's match a calculation with all the electrons."}, "notes": ["A Bader charge is not an oxidation state: in a salt it's usually smaller, and in an alloy it also counts how the atoms share the space.", "Our own script averages the atoms' charges, and gives any maximum of the density on a bond between two like atoms of a non-metal or metalloid to those atoms.", "Electrons between the atoms, as in an electride, count as an atom's unless the density has a maximum there.", "The values leave out spin–orbit coupling."], "structure": {"cell": {"a": 7.997, "b": 4.622, "c": 8.01, "beta": 109.44}, "sites": [["La", "2m", 0.2459, 0, 0.7426], ["La", "2n", 0.2506, 0.5, 0.2557], ["Bi", "1a", 0, 0, 0], ["Sb", "1f", 0, 0.5, 0.5], ["Sb", "1g", 0.5, 0, 0.5], ["Te", "1e", 0.5, 0.5, 0]], "relaxed_in": "r²SCAN+rVV10", "starting_structure": "a calculated one from the Alexandria database"}, "values": {"mean_charges_e": {"La": 1.57, "Bi": -1.57, "Sb": -1.67, "Te": -1.37}, "mean_basin_volumes_Å3": {"La": 24.7, "Bi": 46.5, "Sb": 44.8, "Te": 44.2}}, "ground_state": {"method": "r²SCAN+rVV10", "program": "our DFT code", "energy_above_hull_meV_per_atom": 0, "magnetic_order": "none"}, "run_times": {"this_property": ["Our DFT code, r²SCAN+rVV10 single point with Bader charges (8 atoms, 336 k-points): 20 s on 16 vCPUs (AMD EPYC)."]}}